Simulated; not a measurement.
{"material": "amorphous SiO₂/largely crystalline HfO₂ with an oxide layer of 50% Lu and 50% Yb", "family": "dipole layers between amorphous silica and largely crystalline hafnia", "design": {"dopant": "Lu", "codopant": "Yb", "share": 50}, "added_cations_1e14_per_cm2": {"Lu": 3.63, "Yb": 3.63}, "method": "Learned potentials made this structure. NEP89 quenched the two films, and PET-MAD relaxed them, and then, with every mass set to 25 u, melted the middle of the stack at 5000 K, held it at 3200 K for 4.5 ps, cooled it to 1400 K in 9 ps and then to 100 K, and relaxed it. r²SCAN in VASP at 420 eV (PAW, Γ point, dipole correction) then relaxed it for up to 12 steps, towards 0.12 eV/Å. Atoms tagged 0 stayed where the potentials put them, and those tagged 2 moved as one body. A threshold shift is the vacuum step of a blank, which is the same stack with a layer of HfO₂, less this stack's. The learned potential is poor for open 4f shells, so it melted Lu in place of Yb, and only the DFT relaxation tells the two apart. There Yb is trivalent, with its 4f electrons held in the core, so their levels are left out of the gap. Our DFT code has no PAW file of Eu, Gd or Yb with 4f in the core, so VASP calculated these cells. The undoped ones are our DFT code's.", "check_against_measurements": "This method missed its check: for six elements, differences between mean shifts were 0.32 V off, where 0.25 was allowed and predicting no change gives 0.44. That supports a large change's direction, and not its size. The other quantities are unchecked. No measured shift was compared for Lu. No measured shift was compared for Yb.", "limits": "There is no silicon channel, gate metal or fixed charge, and the layer was put at the interface by hand. The potentials have no explicit long-range electrostatics. PET-MAD's energies favour large dipoles more than r²SCAN's do, so it probably exaggerates differences between layers. The slab's free faces can set its gap. The melt's height is fixed by an assumed volume for each oxide, which the added thickness mostly repeats.", "note": "This is one small glass. Its step scatters from glass to glass by 0.6 to 1.2 V, depending on the layer, so only the mean of many is a prediction. A state's shares are of its weight inside VASP's PAW spheres, and another division would give other shares.", "zero_of_the_shifts": "The blank only adds HfO₂ to HfO₂, which should shift nothing, yet its vacuum step lies 0.26 ± 0.05 V from that of the stack with no layer, for an unknown cause. So the zero of these shifts is unsure by about that much, and those from the blank were mostly more negative than the measured ones.", "threshold_shift_of_all_cells_V": {"mean": -0.288, "standard_error": 0.083, "cells": 128, "mean_from_the_stack_with_no_layer": -0.023}, "r2SCAN": {"vacuum_step_hafnia_less_silica_eV": -0.93, "slab_gap_eV": 3.873, "highest_filled_state_shares": {"Si": 0.0, "O": 0.87, "Hf": 0.05, "Yb": 0.06, "Lu": 0.02}, "lowest_empty_state_shares": {"Si": 0.29, "O": 0.58, "Hf": 0.02, "Yb": 0.09, "Lu": 0.03}, "threshold_shift_V": -0.911, "largest_force_left_eV_per_angstrom": 2.677, "dopants": {"Lu": {"effective_coordination_number": 5.31, "oxygen_bond_angstrom": 2.205, "share_of_its_oxygens_on_Si": 0.42, "share_of_its_oxygens_on_Hf": 0.42}, "Yb": {"effective_coordination_number": 4.7, "oxygen_bond_angstrom": 2.186, "share_of_its_oxygens_on_Si": 0.37, "share_of_its_oxygens_on_Hf": 0.53}}, "Si_O_Si_bridges": 42, "oxygens_on_one_Si": 11, "O_O_bonds": 0}, "structure_from_the_learned_potentials": {"cell_angstrom": [10.5, 10.5, 29.0], "elements": "Si O O O O Si Si O O O Si O Si O O Si Si O Si Si O O O O O O O Si O O Si O O O O O O O Si O Si Si O O Si O Si O O O O Si O O O O Si O O O Si O O Si O O Si O O Si Si Si O O O O Hf O O Hf Hf O O O O O Hf O O O O O Hf O O O Hf O O O O O O Hf O O Hf Hf Hf O O O O O Hf O O Hf Hf Hf O O Hf O O Hf O O O O Hf Hf O O Hf O Hf O Hf Hf O Hf Hf O Yb O O Yb O O Lu O O O Yb Lu O O O Yb Lu Lu O O", "tags": "11111010010010001101010101001101001111001001101010010010000111100101101111211121121112111212112221221111212212122111111222222121212211222212222211111111111111111111", "positions_angstrom": [[5.117, 2.227, 16.319], [7.154, 9.021, 11.662], [1.432, 9.291, 12.128], [6.746, 9.36, 14.167], [5.762, 2.596, 17.811], [1.683, 9.349, 5.907], [9.422, 6.076, 9.602], [3.358, 4.165, 8.502], [4.925, 0.256, 5.664], [8.85, 0.084, 12.851], [9.61, 0.079, 6.091], [5.833, 0.377, 8.131], [1.388, 2.578, 12.948], [0.012, 7.313, 8.783], [5.95, 8.423, 5.335], [5.747, 9.278, 8.401], [8.223, 3.02, 9.866], [1.375, 4.026, 12.255], [7.364, 8.308, 6.179], [5.148, 2.782, 10.84], [2.105, 6.207, 7.75], [0.554, 6.516, 12.612], [8.967, 1.576, 5.913], [7.875, 2.307, 13.802], [4.511, 8.769, 7.456], [5.348, 8.935, 9.903], [7.072, 8.589, 7.762], [4.584, 9.181, 5.861], [8.769, 2.13, 11.146], [1.759, 1.517, 11.714], [1.116, 0.447, 8.212], [4.705, 4.297, 11.522], [8.209, 4.13, 6.603], [3.106, 8.949, 5.184], [8.701, 5.388, 13.358], [3.117, 6.072, 12.302], [6.588, 3.195, 10.12], [5.268, 1.81, 12.084], [8.014, 2.541, 6.835], [8.266, 6.064, 8.503], [7.938, 9.255, 13.069], [0.682, 6.831, 7.378], [0.907, 7.991, 6.3], [10.388, 2.116, 13.337], [5.625, 8.556, 11.449], [1.533, 2.036, 8.197], [8.899, 1.712, 12.736], [8.243, 2.182, 8.407], [1.518, 5.49, 10.234], [2.145, 10.183, 7.218], [6.48, 2.259, 6.427], [1.494, 0.043, 11.256], [10.131, 0.107, 7.648], [10.202, 5.732, 6.722], [7.9, 3.596, 16.412], [7.892, 6.78, 6.01], [8.597, 5.654, 6.954], [3.987, 2.076, 7.237], [8.492, 9.428, 5.771], [8.963, 8.018, 13.342], [1.585, 5.549, 11.878], [3.922, 6.255, 9.778], [9.254, 4.354, 9.871], [5.31, 1.259, 6.868], [0.48, 10.253, 5.213], [3.918, 2.217, 9.844], [3.064, 2.584, 8.435], [1.262, 10.37, 9.712], [5.58, 6.912, 11.637], [2.675, 5.5, 9.07], [4.429, 5.883, 11.258], [9.392, 6.607, 12.636], [2.631, 0.341, 17.91], [2.498, 5.46, 17.956], [2.125, 9.269, 22.003], [0.482, 2.826, 16.26], [7.378, 9.221, 18.289], [7.285, 7.836, 19.77], [9.123, 9.269, 22.001], [3.925, 9.283, 18.471], [2.318, 6.641, 19.647], [3.875, 8.943, 23.815], [4.015, 7.85, 19.941], [3.099, 0.138, 14.428], [0.37, 0.532, 20.066], [2.121, 1.297, 21.801], [2.221, 6.905, 16.321], [0.432, 5.814, 19.989], [3.838, 5.306, 20.138], [5.624, 4.018, 22.001], [0.024, 10.5, 16.194], [9.125, 4.021, 22.005], [5.655, 6.616, 19.605], [5.659, 10.384, 18.323], [3.874, 1.25, 23.756], [0.373, 6.502, 23.766], [3.876, 10.382, 22.285], [8.839, 5.464, 18.142], [7.374, 6.501, 23.761], [2.125, 4.021, 22.0], [9.515, 8.415, 18.614], [7.408, 0.026, 20.192], [3.84, 0.012, 20.16], [5.709, 1.36, 19.684], [0.377, 3.691, 23.814], [5.594, 5.109, 18.207], [5.624, 7.797, 23.391], [0.373, 10.384, 22.286], [7.444, 4.008, 18.366], [7.373, 3.691, 23.816], [1.815, 3.127, 18.838], [0.373, 8.945, 23.814], [9.122, 1.297, 21.804], [9.393, 2.876, 18.461], [3.811, 3.907, 18.43], [2.259, 8.064, 18.158], [4.044, 2.522, 19.842], [9.003, 1.316, 19.648], [9.047, 6.707, 19.643], [9.123, 7.797, 23.392], [9.125, 6.548, 21.807], [3.876, 6.501, 23.763], [5.624, 2.546, 23.391], [5.622, 1.296, 21.805], [0.374, 1.251, 23.758], [2.203, 1.355, 19.628], [7.372, 8.942, 23.816], [0.277, 6.584, 16.871], [5.622, 6.544, 21.808], [8.422, 0.466, 17.897], [9.124, 2.546, 23.39], [2.123, 7.798, 23.395], [7.3, 2.597, 19.865], [7.35, 5.349, 20.168], [0.374, 5.136, 22.292], [5.625, 9.268, 21.999], [3.875, 5.135, 22.29], [7.375, 1.25, 23.762], [10.049, 8.536, 16.602], [7.375, 5.133, 22.289], [2.123, 6.548, 21.81], [2.124, 2.546, 23.387], [7.375, 10.384, 22.288], [3.874, 3.692, 23.815], [9.195, 1.776, 16.319], [4.547, 9.186, 12.471], [5.751, 5.796, 14.62], [5.966, 7.698, 15.551], [3.866, 7.982, 15.539], [9.102, 6.731, 11.017], [0.35, 4.412, 17.7], [5.429, 3.142, 14.999], [5.579, 7.932, 17.811], [8.008, 8.425, 16.466], [2.687, 8.756, 13.822], [5.124, 0.493, 13.758], [3.578, 2.733, 16.696], [5.406, 0.746, 15.854], [2.493, 2.653, 14.075], [3.958, 4.443, 14.157], [7.32, 4.283, 14.535], [1.95, 1.244, 15.96], [2.538, 5.39, 15.169], [1.168, 8.271, 15.237]]}, "structure_after_r2SCAN": {"cell_angstrom": [10.5, 10.5, 29.0], "elements": "Si O O O O Si Si O O O Si O Si O O Si Si O Si Si O O O O O O O Si O O Si O O O O O O O Si O Si Si O O Si O Si O O O O Si O O O O Si O O O Si O O Si O O Si O O Si Si Si O O O O Hf O O Hf Hf O O O O O Hf O O O O O Hf O O O Hf O O O O O O Hf O O Hf Hf Hf O O O O O Hf O O Hf Hf Hf O O Hf O O Hf O O O O Hf Hf O O Hf O Hf O Hf Hf O Hf Hf O Yb O O Yb O O Lu O O O Yb Lu O O O Yb Lu Lu O O", "tags": "11111010010010001101010101001101001111001001101010010010000111100101101111211121121112111212112221221111212212122111111222222121212211222212222211111111111111111111", "positions_angstrom": [[5.302, 2.114, 16.138], [7.312, 8.835, 11.618], [1.75, 8.968, 11.845], [6.914, 9.423, 14.103], [6.053, 2.362, 17.575], [1.683, 9.349, 5.907], [9.457, 6.082, 9.583], [3.358, 4.165, 8.502], [4.925, 0.256, 5.664], [9.033, -0.033, 12.654], [9.61, 0.079, 6.091], [5.833, 0.377, 8.131], [1.85, 2.336, 12.723], [0.012, 7.313, 8.783], [5.95, 8.423, 5.335], [5.747, 9.278, 8.401], [8.315, 3.016, 9.864], [1.672, 3.819, 12.107], [7.364, 8.308, 6.179], [5.242, 2.722, 10.795], [2.105, 6.207, 7.75], [0.636, 6.293, 12.655], [8.967, 1.576, 5.913], [8.555, 2.213, 13.916], [4.511, 8.769, 7.456], [5.409, 8.9, 9.9], [7.072, 8.589, 7.762], [4.584, 9.181, 5.861], [8.926, 2.136, 11.124], [2.328, 1.252, 11.555], [1.116, 0.447, 8.212], [4.769, 4.217, 11.474], [8.209, 4.13, 6.603], [3.106, 8.949, 5.184], [8.763, 5.296, 13.274], [3.199, 6.048, 12.227], [6.696, 3.199, 10.149], [5.411, 1.684, 11.98], [8.014, 2.541, 6.835], [8.266, 6.064, 8.503], [8.094, 9.193, 13.004], [0.682, 6.831, 7.378], [0.907, 7.991, 6.3], [10.871, 1.74, 12.997], [5.775, 8.43, 11.396], [1.533, 2.036, 8.197], [9.268, 1.573, 12.629], [8.243, 2.182, 8.407], [1.531, 5.474, 10.232], [2.145, 10.183, 7.218], [6.48, 2.259, 6.427], [1.784, -0.172, 11.152], [10.131, 0.107, 7.648], [10.202, 5.732, 6.722], [8.271, 3.414, 16.306], [7.892, 6.78, 6.01], [8.597, 5.654, 6.954], [3.987, 2.076, 7.237], [8.492, 9.428, 5.771], [9.084, 7.93, 13.355], [1.701, 5.402, 11.877], [3.967, 6.223, 9.737], [9.326, 4.356, 9.818], [5.31, 1.259, 6.868], [0.48, 10.253, 5.213], [4.019, 2.213, 9.78], [3.064, 2.584, 8.435], [1.205, 10.341, 9.685], [5.694, 6.789, 11.558], [2.675, 5.5, 9.07], [4.495, 5.8, 11.201], [9.497, 6.523, 12.613], [3.022, 0.281, 17.676], [2.891, 5.379, 17.761], [2.546, 9.155, 21.739], [0.851, 2.653, 16.021], [7.783, 9.08, 18.09], [7.694, 7.674, 19.527], [9.544, 9.155, 21.738], [4.313, 9.174, 18.183], [2.702, 6.568, 19.418], [4.296, 8.829, 23.552], [4.426, 7.739, 19.647], [3.027, -0.104, 14.058], [0.785, 0.399, 19.822], [2.542, 1.183, 21.538], [2.502, 6.752, 16.17], [0.843, 5.686, 19.783], [4.232, 5.22, 19.913], [6.045, 3.904, 21.738], [0.452, 10.349, 16.01], [9.546, 3.907, 21.741], [6.057, 6.493, 19.373], [6.072, 10.218, 18.066], [4.295, 1.136, 23.492], [0.794, 6.388, 23.502], [4.297, 10.268, 22.021], [9.259, 5.271, 17.953], [7.796, 6.387, 23.497], [2.546, 3.907, 21.736], [9.869, 8.305, 18.409], [7.813, -0.118, 19.939], [4.246, -0.117, 19.888], [6.09, 1.19, 19.429], [0.798, 3.577, 23.551], [6.009, 4.934, 18.04], [6.045, 7.683, 23.128], [0.794, 10.27, 22.022], [7.836, 3.854, 18.191], [7.794, 3.577, 23.553], [2.229, 3.015, 18.605], [0.794, 8.831, 23.551], [9.543, 1.183, 21.541], [9.84, 2.744, 18.302], [4.199, 3.845, 18.3], [2.607, 7.996, 17.957], [4.444, 2.389, 19.626], [9.418, 1.164, 19.396], [9.471, 6.557, 19.394], [9.544, 7.683, 23.128], [9.546, 6.434, 21.544], [4.297, 6.387, 23.5], [6.045, 2.432, 23.127], [6.043, 1.182, 21.541], [0.795, 1.137, 23.494], [2.609, 1.248, 19.402], [7.793, 8.828, 23.552], [0.611, 6.464, 16.808], [6.043, 6.43, 21.544], [8.807, 0.329, 17.65], [9.545, 2.432, 23.127], [2.544, 7.684, 23.132], [7.684, 2.414, 19.608], [7.767, 5.218, 19.937], [0.796, 5.022, 22.029], [6.046, 9.154, 21.736], [4.296, 5.021, 22.026], [7.796, 1.136, 23.498], [10.395, 8.417, 16.405], [7.796, 5.019, 22.026], [2.544, 6.434, 21.547], [2.545, 2.432, 23.124], [7.796, 10.27, 22.024], [4.295, 3.578, 23.552], [9.609, 1.624, 16.085], [4.733, 9.062, 12.442], [6.012, 5.552, 14.655], [6.241, 7.561, 15.41], [4.142, 7.842, 15.397], [9.199, 6.718, 11.015], [0.736, 4.219, 17.464], [5.928, 2.688, 14.717], [5.973, 7.773, 17.586], [8.359, 8.32, 16.256], [2.861, 8.404, 13.604], [5.066, 0.397, 13.624], [3.963, 3.14, 16.33], [4.768, 0.576, 15.793], [2.949, 2.443, 13.868], [4.256, 4.215, 14.275], [7.616, 4.08, 14.516], [2.303, 1.051, 15.732], [2.718, 5.318, 14.915], [1.393, 8.024, 15.043]]}, "run_times": ["melt and quench of 2 cells with the learned potential PET-MAD, 64 runs (164 atoms): 2,031 to 5,452 s each on 4 vCPUs (AMD EPYC, Intel Xeon).", "r²SCAN relaxation in VASP, 128 runs (164 atoms): 2,058 to 8,592 s each on 16 vCPUs (AMD EPYC, Intel Xeon).", "HSE06 single point in VASP, 4 runs (164 atoms): 1,301 to 2,022 s each on 16 vCPUs (AMD EPYC, Intel Xeon)."]}